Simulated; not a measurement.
{"formula": "Sr2NpSe4", "space_group": "Pbam", "property": "effective masses", "method": {"name": "r²SCAN+rVV10 without spin–orbit coupling or phonons, as the bare bands' conductivity masses, averaged over each edge's carriers at 300 K", "program": "The DFT code and BoltzTraP2 26.3.1"}, "notes": ["A carrier's mass is the harmonic mean over directions.", "The distance to the next band is the least at one k-point, among the states within 0.1 eV of the edge.", "The moments are held in their order, which a real crystal may have lost at 300 K. Another order, even of nearly the same energy, can halve or double a heavy mass.", "Values are capped at 50 mₑ. A heavier mass is only rough, and the interpolation's noise can make it far too light.", "In reality an actinide's 5f bands are much changed by spin–orbit coupling and by correlation, which are left out, so the figures for any edge that is made of them are only a rough guide.", "Coordinates of k are in the reciprocal axes of the conventional cell.", "The remaining notes are on the crystal's structure and ground state.", "A partly filled 5f shell has several states in r²SCAN, and a calculation can end in one that is up to 0.1 eV per atom above the lowest, with another gap and another ranking of the magnetic orders.", "The ground state's moments on neptunium are the spins alone, without the orbital moments that spin–orbit coupling brings. The real moments on neptunium, and their order, may be quite different, or they may vanish.", "r²SCAN puts the filled 5f levels of neptunium too high and the empty ones too low, so the real gap may be much wider than r²SCAN's.", "r²SCAN+rVV10 can choose the wrong magnetic order, or give one to a crystal that really has none."], "caution": "Some of these results are doubtful; see the notes after them.", "values": {"electron_mass_mₑ": 10, "electron_masses_by_direction_mₑ": {"along c": 4.4, "along a": 21, "along b": "over 50"}, "electron_density_of_states_mass_mₑ": 13, "effective_density_of_conduction_states_at_300_K_per_cm3": 1.2e+21, "conduction_bottom_at": "zone-boundary point k = (0.5, 0, 0.5)", "distance_to_the_next_conduction_band_of_its_spin_eV": 0.0, "hole_mass_mₑ": 3.5, "hole_masses_by_direction_mₑ": {"along c": 2.0, "along a": 2.9, "along b": 25}, "hole_density_of_states_mass_mₑ": 3.3, "effective_density_of_valence_states_at_300_K_per_cm3": 1.5e+20, "valence_top_at": "zone-boundary point k = (0.5, 0.5, 0.5)", "distance_to_the_next_valence_band_of_its_spin_eV": 0.08}, "structure": {"cell": {"a": 7.67, "b": 12.478, "c": 4.361}, "sites": [["Sr", "4g", 0.0882, 0.3168, 0], ["Np", "2b", 0, 0, 0.5], ["Se", "4g", 0.233, 0.0493, 0], ["Se", "4h", 0.1312, 0.7933, 0.5]], "relaxed_in": "r²SCAN+rVV10", "starting_structure": "a calculated one from the Alexandria database"}, "ground_state": {"method": "r²SCAN+rVV10", "program": "dft", "energy_above_hull_meV_per_atom": 20, "magnetic_order": "antiferromagnetic"}, "notes_on_the_results": {"notes": ["Electrons, whose edge lies at the zone-boundary point k = (0.5, 0, 0.5): 4.37 mₑ along c, 21.2 along a and 91 along b, with a harmonic mean of 10.5. Their density-of-states mass, with all bands and valleys, is 12.9 mₑ. At the edge's own wavevector, the next band of its spin lies 0.02 eV higher. Among the states within 0.1 eV of the edge, that vertical distance falls to zero.", "HSE06 puts the valence top at Γ, so the holes' masses may differ from these.", "The gap of these bands, 1.20 eV, is well under HSE06's, 2.20, so their edges may be other states than the real ones, or have other shapes."], "on_the_method": {"known_error": "We have no test on magnets or on bands as narrow as its electrons' and holes', whose masses depend strongly on the functional, and whose real carriers often hop as small polarons."}}, "run_times": {"this_property": ["r²SCAN+rVV10 single point with band energies, 5 runs (14 atoms, 135 k-points, spin-polarised): from 3.3 min (bands at 42 k-points) to 6.3 min (bands at 320 k-points) on 16 vCPUs (Intel Xeon), summing to 23 min.", "BoltzTraP2, band interpolation and Boltzmann transport (14 atoms, 16 bands, 376 irreducible k-points): 7 s on 4 vCPUs (AMD EPYC).", "Together these used 6.1 vCPU-hours."]}}